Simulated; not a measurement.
{"step": "Ir(acac)3* → Ir(CH3C(O)CC(CH3)O)(acac)2* + H*", "covered_by": "acac*, 2 in the cell, or 1.1 a nm²", "abbreviations": {"acac": "acetylacetonate, C5H7O2"}, "face": "Ir(211)", "about": "Part of a network of reactions for the thermal atomic layer deposition of Ir on itself. The slab was cut from the crystal at rev-vdW-DF2's lattice (a = 3.859 Å), and is 8.5 Å thick, with its lowest 50% of atoms held. It has (111) terraces three atoms wide, between (100) steps. In rev-vdW-DF2's tests of this slab with Cl, CO and an adatom, a finer k-mesh than the energies' moved an energy of adsorption by up to 0.008 eV (0.4%), a wider cell (where the site was the same) by 0.009 eV (0.5%), and more held layers by 0.02 eV (1.2%), where the percentages are of those energies' mean size.", "method": "Plane-wave PAW DFT in our DFT code. rev-vdW-DF2 made the structures and vibrations, from starts that learned potentials proposed, and r²SCAN+rVV10, optB88-vdW and RPBE are single points on those structures. optB88-vdW is close kin to rev-vdW-DF2, so their agreement shows little. RPBE has no dispersion, so it binds large fragments too weakly, to the slab and to each other. A star marks what is adsorbed. Energies are electronic, with no zero-point energy unless they say so. PET-MAD ran with D3 dispersion. The slab is Ir120, with its lowest 60 atoms held, in a cell of 1.82 nm² by 30 Å, with a dipole correction. Its k-mesh is 2×2 shifted for structures and 2×2 shifted for energies, which are extrapolated from a Gaussian smearing of 0.2 eV. Each energy had a search for lower electronic states. rev-vdW-DF2's also tested for a magnet, and the other methods have spin only where it found one. In a bond or a structure the slab's atoms are marked (s) and the layer's (l), and z is from the slab's highest atom under the layer alone. Atoms count as bonded within 1.22 times the sum of their covalent radii plus 0.1 Å, and hollows of different stacking aren't told apart. Wavenumbers are with the slab held still, so by the reduced mass the stretch of a bond to one of its atoms is too low, by up to about half where that atom is much the lighter. The layer is held still too, so the stretch of a heavy atom's bond to one of its light atoms can be several times too low. The layer's copies are spectators, and whatever the equation names is added to them. Every structure has that same count, which stay whole on the slab but are arranged anew, and its energy is taken against the layer alone, as its own search arranged it, which needn't be the lowest way. What is added can squeeze the spectators into the rest of a small cell, which can cost more than on a wide face at this coverage. Only a metal atom that is added, bare or in a complex, may bond to spectators, and not if one of its ligands is their like. Any other bond to one counts as another species, and so as another step. Whether such a layer would form, or last at a process's temperature, isn't tested here. Each reactant and product is at its lowest found, in a cell of its own with the whole layer. But Ir(acac)3* was sought by landing the free molecule, so a lower form may lie behind a barrier. A path may pass through such a form, and the values still count from the given one.", "the_layer_alone_in_rev-vdW-DF2": {"copies_by_their_bonds": {"C to 1 Ir (×2); O to 1 Ir (×2)": 2}}, "search": "The learned potential PET-MAD began 18 scans and 40 guesses with the bonds half made, tried tops in 64 further arrangements of the spectators, and refined the lowest. A further search put DFT's top on the clean face among the spectators. DFT tried only the lowest few paths, and a lower one may exist. Moves between sites, of the spectators too, are taken to be faster than the step.", "known_errors": ["Against 15 barriers of small molecules on Ru, Rh, Ir and NiAl, derived from measurements (three are those of functionals that match molecular beams, one of them RPBE), the mean absolute error was 0.41 eV (46% of the mean size) in rev-vdW-DF2, 0.50 (55%) in r²SCAN+rVV10, 0.35 (39%) in optB88-vdW and 0.16 (18%) in RPBE. On average rev-vdW-DF2 put the 7 from the gas 0.56 eV (77%) too low, the 5 splittings on the surface 0.29 eV (31%) too low and the 3 recombinations 0.28 eV (22%) too high. In rev-vdW-DF2, 29 differences between them of over 0.2 eV (0.87 on average) were 58% off, and 86% had the right sign. So rev-vdW-DF2 missed our pass mark (0.2 eV and 25%, with differences under 50% off and 85% right in sign). RPBE met it. Trends between faces are barely tested. No measured case had a halogen, a precursor or a large ligand, or was on Mo or a silicide.", "In all 26 whole reactions that were checked against tabulated enthalpies (of metal halides, carbonyls and RuO₄), all four methods put the way from the gaseous precursor to the film too far uphill, by a mean 1.6 to 1.9 eV a molecule (47% to 57% of the mean size). Their spread doesn't show this error, and how it's shared among the steps is unknown.", "That check is of clean faces. Among spectators only two values were checked, water's binding among O on Ru and CO's barrier to burning among O on Rh (with 0.44 of a layer, against the measured 0.5), and the mean absolute error was 0.18 eV (20% of the mean size) in rev-vdW-DF2, 0.33 (37%) in r²SCAN+rVV10, 0.18 (21%) in optB88-vdW and 0.27 (30%) in RPBE. These are too few for a pass.", "A lower arrangement may exist. A fragment that is no step's reactant has seldom had such a start.", "Of 161 random states and tops on covered faces, a search twice as long from another seed found one lower by over 0.1 eV for 29 (18%), by 1.12 eV at most, and only a higher one for 25. It found one for 1 of the 2 that had none.", "In 14 random cases with no spin in the narrower cells, VASP's r²SCAN+rVV10 gave the saddles' heights over their two ends within 0.008 eV of this program's on average (1.0% of their mean size), and 0.04 eV at worst."], "outcome": "The top is a saddle that was converged on DFT's forces, with a negative curvature along its mode. DFT relaxations from its two sides gave the structures before and after it. Those could stop at 0.05 eV/Å, so either may be a shelf and no true minimum.", "top_above_the_reactants_eV": {"covered": {"rev-vdW-DF2": 0.97, "r²SCAN+rVV10": 1.0, "optB88-vdW": 1.03, "RPBE": 0.92, "range": "0.11 eV, 11% of their mean size (0.06 eV without RPBE)"}, "clean": {"rev-vdW-DF2": 0.65, "r²SCAN+rVV10": 0.43, "optB88-vdW": 0.77, "RPBE": 1.73}}, "top_above_the_free_molecule_eV": {"covered": {"rev-vdW-DF2": -1.68, "r²SCAN+rVV10": -2.39, "optB88-vdW": -1.88, "RPBE": 1.95, "range": "4.34 eV, 220% of their mean size (0.71 eV without RPBE)", "signs": "differ, but only by RPBE's"}, "clean": {"rev-vdW-DF2": -2.57, "r²SCAN+rVV10": -3.56, "optB88-vdW": -2.55, "RPBE": 1.39}}, "rise_of_the_top_from_the_clean_face_eV": {"rev-vdW-DF2": 0.9, "r²SCAN+rVV10": 1.16, "optB88-vdW": 0.67, "RPBE": 0.56, "range": "0.60 eV, 73% of their mean size (0.49 eV without RPBE)", "signs": "agree"}, "rates": {"about": "By transition-state theory, at kT/h over the highest in free energy of the top and the two sides, with no tunnelling, diffusion or count of equivalent paths. Where two fragments meet, a constant is per site, and is to be multiplied by both coverages. The adsorbate's atoms vibrate harmonically on a rigid slab, with imaginary modes and those under 50 cm⁻¹ raised to that, which understates the entropy of what is loosely bound. They leave out the layer's own vibrations and the entropy of its arrangements. The products apart have no energy here, so no rise to them is counted.", "°C": [200, 300, 400], "forward": {"rev-vdW-DF2_zero_point_change_to_the_top_eV": -0.2, "rev-vdW-DF2_prefactor_over_the_top_at_300_°C_per_s": "1.2e+13", "log10_rate_constant_per_s": {"rev-vdW-DF2": [4.8, 6.3, 7.4], "r²SCAN+rVV10": [4.4, 6.0, 7.1], "optB88-vdW": [4.1, 5.7, 6.9], "RPBE": [5.3, 6.7, 7.7], "range": [1.2, 1.0, 0.8], "range_without_RPBE": [0.7, 0.6, 0.5]}}, "from_the_gas": {"about": "Of an ideal gas that is trapped at every collision, and then either leaves or takes this step, on 15 sites a nm². It assumes a free way to where the path begins, which may be a ready hole in the layer, so the real chance may be orders of magnitude lower.", "collisions_per_site_and_s_at_10_Pa": [3600.0, 3300.0, 3100.0], "log10_chance_per_collision_if_the_way_in_is_free": {"rev-vdW-DF2": [0.0, 0.0, 0.0], "r²SCAN+rVV10": [0.0, 0.0, 0.0], "optB88-vdW": [0.0, 0.0, 0.0], "RPBE": [-27.6, -24.2, -21.8], "range": [27.6, 24.2, 21.8], "range_without_RPBE": [0.0, 0.0, 0.0]}}}, "in_rev-vdW-DF2": {"apart": {"Ir(acac)3*": "C to 1 Ir (×3); O to 1 Ir"}, "along_the_path": {"before": {"eV_against_the_top_on_the_structures_mesh": -0.96, "parting_C8–H9_Å": 1.1, "bonded": "C to 1 Ir (×3); O to 1 Ir"}, "top": {"eV_against_the_top_on_the_structures_mesh": 0.0, "parting_C8–H9_Å": 1.63, "bonded": "C to 1 Ir (×3); H to 2 Ir; O to 1 Ir"}, "after": {"eV_against_the_top_on_the_structures_mesh": -0.3, "parting_C8–H9_Å": 2.42, "bonded": "C to 1 Ir (×3); H to 2 Ir; O to 1 Ir"}}, "at_the_top": {"bonds_to_the_slab_Å": {"C8–Ir(s)": [2.08], "H9–Ir(s)": [1.83, 1.94], "C20–Ir(s)": [2.17], "O21–Ir(s)": [2.11], "C22–Ir(s)": [2.18]}, "own_bonds_Å": {"C2–C6": 1.5, "Ir1–O7": 2.01, "C6–O7": 1.28, "C6–C8": 1.44, "C8–C10": 1.41, "C10–C11": 1.5, "Ir1–O15": 2.02, "C10–O15": 1.31, "C16–C20": 1.5, "Ir1–O21": 2.06, "C20–O21": 1.41, "C20–C22": 1.45, "C22–C24": 1.46, "C24–C25": 1.49, "Ir1–O29": 2.03, "C24–O29": 1.27, "C30–C34": 1.51, "Ir1–O35": 2.01, "C34–O35": 1.29, "C34–C36": 1.4, "C36–C38": 1.4, "C38–C39": 1.5, "Ir1–O43": 2.01, "C38–O43": 1.28}, "bader_charge_e": -0.24, "bader_charges_e": {"Ir1": 1.56, "C2": 0.0, "C6": 0.76, "O7": -1.04, "C8": -0.21, "C10": 0.7, "C11": 0.01, "O15": -1.04, "C16": 0.03, "C20": 0.41, "O21": -0.99, "C22": -0.12, "C24": 0.79, "C25": 0.01, "O29": -1.05, "C30": 0.02, "C34": 0.72, "O35": -1.07, "C36": -0.05, "C38": 0.73, "C39": 0.03, "O43": -1.05}, "work_function_eV": {"the_layer_alone": 4.29, "with_it": 3.7}, "wavenumbers_cm-1": "934i 9i 28 40 49 55 63 68 71 83 95 117 123 130 146 161 171 183 198 200 205 210 215 227 232 240 252 260 264 269 278 300 308 331 357 369 373 420 433 443 464 472 476 514 526 536 592 611 624 632 645 650 668 676 686 691 763 771 813 879 892 927 933 943 966 987 990 997 998 1004 1006 1013 1015 1017 1019 1020 1090 1174 1185 1192 1231 1232 1265 1318 1325 1330 1336 1339 1349 1351 1377 1386 1388 1392 1398 1404 1407 1410 1414 1421 1422 1425 1428 1435 1442 1456 1488 1518 1526 2883 2901 2907 2910 2948 2956 2977 2979 2984 2985 2988 3003 3013 3022 3025 3028 3045 3053 3054 3112", "to_the_nearest_spectators_Å": ["H28–H(l) 2.34", "O7–H(l) 2.61"], "structure_Å": "Ir1 0.00 0.00 3.72; C2 -1.55 -3.69 2.43; H3 -1.11 -4.53 1.87; H4 -1.70 -4.00 3.48; H5 -2.53 -3.44 2.01; C6 -0.64 -2.51 2.47; O7 -1.16 -1.46 2.98; C8 0.74 -2.57 2.06; H9 1.20 -3.90 1.24; C10 1.80 -2.01 2.80; C11 3.23 -2.30 2.47; H12 3.34 -3.23 1.90; H13 3.63 -1.48 1.85; H14 3.81 -2.35 3.41; O15 1.62 -1.21 3.82; C16 2.15 2.67 2.02; H17 2.19 3.74 1.79; H18 2.88 2.15 1.37; H19 2.46 2.50 3.07; C20 0.77 2.12 1.82; O21 0.71 0.72 1.92; C22 -0.41 2.86 2.20; H23 -0.27 3.93 2.41; C24 -1.59 2.31 2.85; C25 -2.87 3.07 2.80; H26 -3.43 2.94 3.74; H27 -3.49 2.69 1.97; H28 -2.68 4.14 2.58; O29 -1.60 1.23 3.51; C30 2.02 2.77 6.28; H31 2.10 2.85 7.37; H32 3.03 2.64 5.86; H33 1.62 3.71 5.88; C34 1.14 1.62 5.86; O35 1.09 1.45 4.59; C36 0.46 0.86 6.83; H37 0.62 1.15 7.87; C38 -0.39 -0.23 6.60; C39 -1.02 -0.95 7.76; H40 -2.12 -0.96 7.63; H41 -0.68 -1.99 7.78; H42 -0.78 -0.47 8.72; O43 -0.70 -0.73 5.46; Ir(s) 0.76 -2.65 -0.02; Ir(s) 1.29 -5.35 -0.05; Ir(s) -0.29 2.74 0.03; Ir(s) 0.22 0.06 -0.02; H(l) -4.47 5.32 3.51; H(l) -3.41 -1.26 1.66"}}, "notes": ["In RPBE the reactant lies above the free molecule at this structure, so barriers and rates from that state mean little there."], "doubts": ["The barrier to getting through the layer from the gas has no estimate here, and may be what limits this step."], "run_times": ["a search for a fragment's layers with the learned potential PET-MAD (260 atoms): 10,130 s on 16 vCPUs (AMD EPYC).", "anneals by molecular dynamics, and relaxations with a learned potential, and not DFT (148 atoms): 130 s on one shared H100.", "relaxations with a learned potential, and not DFT (148 atoms): 2 s on one shared H100.", "rev-vdW-DF2 relaxation of a slab in our DFT code, 4 runs (148 atoms): 1,134 to 1,424 s each on 16 vCPUs (AMD EPYC).", "rev-vdW-DF2 single point on a slab in our DFT code, with a search for lower electronic states, 3 runs (148 to 191 atoms): 87 to 1,214 s each on 16 vCPUs (AMD EPYC, Intel Xeon).", "a search for a fragment's poses with the learned potential PET-MAD (163 atoms): 3,095 s on 16 vCPUs (AMD EPYC).", "a search for a step's saddles with the learned potential PET-MAD, 3 runs (163 to 191 atoms): 1,043 to 3,049 s each on 16 vCPUs (AMD EPYC, Intel Xeon).", "a search for a fragment's poses among spectators with the learned potential PET-MAD (191 atoms): 1,339 s on 16 vCPUs (AMD EPYC).", "rev-vdW-DF2 search for a saddle and its ends in our DFT code, with the learned potential PET-MAD choosing the steps, 2 runs (191 atoms): 2,183 to 2,889 s each on 16 vCPUs (AMD EPYC, Intel Xeon).", "r²SCAN+rVV10 single point on a slab in our DFT code, with a search for lower electronic states, 2 runs (148 to 191 atoms): 378 to 529 s each on 16 vCPUs (AMD EPYC, Intel Xeon).", "optB88-vdW single point on a slab in our DFT code, with a search for lower electronic states, 2 runs (148 to 191 atoms): 178 to 200 s each on 16 vCPUs (AMD EPYC, Intel Xeon).", "RPBE single point on a slab in our DFT code, with a search for lower electronic states, 2 runs (148 to 191 atoms): 109 to 148 s each on 16 vCPUs (AMD EPYC).", "rev-vdW-DF2 force constants of an adsorbate by finite differences in our DFT code, 8 runs (191 atoms): 1,521 to 2,430 s each on 16 vCPUs (AMD EPYC, Intel Xeon)."]}